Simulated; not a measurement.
{"formula": "CaAu4Ga4", "space_group": "P4_2/nmc", "property": "Bader charges", "method": {"name": "r²SCAN, with Bader's analysis of the density", "program": "our DFT code", "known_error": "In our tests on over 100 crystals, our DFT code's and VASP's mean charges of an element differed by 0.01 e in the median, and by about 0.3 e at most, in perchlorates, where our DFT code's match a calculation with all the electrons."}, "notes": ["A Bader charge is not an oxidation state: in a salt it's usually smaller, and in an alloy it also counts how the atoms share the space.", "Our own script averages the atoms' charges, and gives any maximum of the density on a bond between two like atoms of a non-metal or metalloid to those atoms.", "Electrons between the atoms, as in an electride, count as an atom's unless the density has a maximum there.", "The values leave out spin–orbit coupling."], "structure": {"origin_choice": 2, "cell": {"a": 6.377, "c": 8.689}, "sites": [["Ca", "2a", 0.75, 0.25, 0.75], ["Au", "8g", 0.25, 0.0288, 0.5577], ["Ga", "8g", 0.25, 0.0222, 0.8559]], "relaxed_in": "r²SCAN", "starting_structure": "a calculated one from the Alexandria database"}, "values": {"mean_charges_e": {"Ca": 1.5, "Au": -0.89, "Ga": 0.51}, "mean_basin_volumes_Å3": {"Ca": 15.6, "Au": 25.0, "Ga": 15.3}}, "ground_state": {"method": "r²SCAN", "program": "our DFT code", "energy_above_hull_meV_per_atom": 61, "magnetic_order": "none"}, "run_times": {"this_property": ["Our DFT code, r²SCAN single point with Bader charges (18 atoms, 256 k-points): 24 s on 16 vCPUs (Intel Xeon)."]}}